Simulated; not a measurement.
{"material": "amorphous In₃₉Ga₃₀Zn₁₉Sn₁₂ oxide", "nominal_atomic_percent": {"Ga": 12.17, "In": 15.82, "O": 59.43, "Sn": 4.87, "Zn": 7.71}, "how_its_cells_were_made": "The learned potential PET-MAD-S 1.6 cooled 6 melts of about 100 atoms (starting temperature 3100 to 3600 K) at 69 to 80 K/ps, with its pressure corrected to DFT's, to 45% of their starting temperature, and then to 300 K in a few ps. VASP, in r²SCAN+rVV10 without spin, then relaxed each glass's atoms and volume at 0 K. Springs kept the hot anions from pairing. So fast a quench leaves more disorder than a real glass has, and the composition may really crystallise or unmix.", "cell": "Number 6 of 6. One cell's values scatter about the glass's.", "atoms_in_the_cell": {"Ga": 12, "In": 16, "O": 59, "Sn": 5, "Zn": 7}, "structure": {"method": "A learned potential's quench, last relaxed in r²SCAN+rVV10 by our DFT code.", "cubic_cell_side_angstrom": 10.815, "positions_angstrom": {"Ga": [[2.77, 1.48, 8.01], [6.14, 10.14, 4.52], [2.14, 5.25, 5.6], [0.43, 10.13, 10.43], [1.19, 3.53, 3.31], [9.16, 4.98, 9.47], [3.33, 10.4, 5.29], [5.03, 3.64, 7.66], [2.39, 9.21, 8.1], [8.12, 3.89, 7.03], [6.42, 1.98, 2.17], [7.49, 2.56, 9.81]], "In": [[8.95, 3.74, 1.48], [1.06, 0.06, 3.06], [3.47, 6.19, 8.77], [8.91, 7.69, 0.47], [10.78, 9.62, 6.09], [5.19, 0.68, 9.94], [6.28, 5.16, 10.74], [3.67, 3.1, 0.28], [1.59, 5.54, 0.73], [8.13, 10.24, 8.79], [5.68, 8.4, 8.89], [4.09, 10.72, 2.16], [9.22, 1.41, 4.52], [3.92, 5.16, 3.02], [1.06, 4.19, 8.57], [4.93, 7.11, 5.78]], "O": [[2.63, 10.73, 7.04], [6.98, 3.29, 0.77], [7.45, 8.68, 10.06], [6.36, 3.19, 6.45], [8.57, 3.23, 5.25], [4.83, 1.59, 1.14], [5.21, 6.67, 9.91], [7.39, 0.71, 10.63], [0.1, 5.4, 10.0], [3.6, 2.69, 6.93], [8.34, 1.84, 2.48], [5.55, 2.81, 9.3], [8.37, 9.43, 1.69], [4.7, 4.74, 1.16], [6.03, 10.49, 8.3], [9.28, 6.56, 8.36], [8.31, 5.71, 0.28], [2.12, 9.89, 9.79], [5.5, 5.67, 4.3], [7.04, 8.48, 4.32], [6.1, 0.0, 2.71], [2.48, 9.44, 2.04], [5.7, 2.94, 3.61], [3.85, 8.14, 7.84], [2.5, 6.56, 2.31], [7.83, 5.49, 6.04], [9.88, 3.77, 7.74], [0.88, 8.42, 7.5], [3.31, 1.44, 9.75], [8.16, 4.96, 3.15], [6.45, 7.77, 7.04], [8.02, 1.66, 8.09], [10.04, 0.15, 9.26], [4.8, 9.63, 0.25], [7.57, 0.31, 5.23], [4.66, 5.38, 7.27], [10.4, 0.88, 6.3], [9.32, 3.07, 10.29], [2.2, 7.11, 10.17], [4.47, 9.03, 4.63], [10.01, 10.2, 4.04], [3.05, 6.69, 4.96], [0.53, 4.86, 4.7], [9.76, 7.34, 2.47], [1.81, 5.59, 7.34], [7.49, 4.37, 8.83], [8.93, 9.19, 7.12], [10.56, 8.44, 10.44], [3.02, 0.83, 3.77], [1.67, 9.51, 4.74], [0.08, 0.21, 1.17], [2.28, 3.71, 1.78], [4.96, 0.61, 5.52], [1.12, 2.16, 8.46], [0.28, 1.97, 3.56], [9.61, 7.41, 5.08], [2.85, 3.87, 4.44], [10.71, 4.66, 2.2], [2.73, 4.44, 9.83]], "Sn": [[9.88, 5.79, 3.76], [8.36, 7.3, 6.76], [8.79, 8.74, 3.55], [10.06, 1.74, 8.04], [6.89, 4.26, 4.58]], "Zn": [[9.0, 0.53, 1.16], [6.64, 9.72, 0.92], [4.09, 2.31, 4.85], [6.53, 1.12, 6.66], [0.28, 7.28, 8.96], [2.52, 8.04, 3.61], [2.92, 8.59, 0.32]]}}, "density": {"method": "The volume that VASP's r²SCAN+rVV10 gave after the learned potential's quench.", "known_error": "It was 4% from the measured density (root mean square) in 45 oxide glasses and dense films.", "g_per_cm3": 6.13}, "thermal_conductivity": {"method": "Calculated by the harmonic theory of Allen and Feldman, in r²SCAN+rVV10 without spin, by our plane-wave PAW DFT code. That relaxed the cell's atoms again at its volume, to 0.003 eV/Å, and found its force constants by perturbation theory, at 500 eV and Γ. They were interpolated to 4×4×4 wavevectors, with the long-ranged forces of the Born charges. A mode's diffusivity sums its couplings to the others by the heat flux, and we gave that sum's delta function a Gaussian's standard deviation of 1 meV, which is four spacings of the lower half of the modes. The modes have Bose–Einstein statistics, and the structure is frozen at every temperature. Anharmonicity, the long free paths of sound waves, any electrons' heat and a film's interfaces are left out.", "known_error": "It usually reads low, and it failed its check on films. For about 55 bulk oxide glasses at room temperature, it gave a median 0.8 of the measured value, and 0.65 to 1.1 for eight in ten. About a quarter of those were measured as diffusivities, which we multiplied by our own heat capacities. For 19 oxide and nitride films the median was 0.8 too, but that range was 0.5 to 1.6, and it predicted the changes between one laboratory's films no better than assuming none. In–Zn and In–Ga–Zn oxides read 0.45 to 0.75, and no oxide of Hf or Zr could be checked. Other temperatures are nearly unchecked, and the cold values can be much lower still, as Si₃N₄'s was at 100 K.", "at_300_k_w_per_m_k": 0.791, "along_x_y_and_z_at_300_k_w_per_m_k": [0.815, 0.782, 0.775], "by_temperature_w_per_m_k": {"100 K": 0.441, "150 K": 0.582, "200 K": 0.678, "250 K": 0.745, "300 K": 0.791, "400 K": 0.847, "500 K": 0.877, "600 K": 0.895}}, "dielectric_response": {"method": "Perturbation theory in r²SCAN+rVV10 by our DFT code, on a shifted 2×2×2 mesh, with the ions' part from the harmonic modes at Γ. One soft mode can dominate that part in a cell.", "known_error": "These weren't themselves checked against measurements. In 356 oxide cells both constants were a median 2% above those of a method in VASP, whose static constant erred by about 25% against measured oxides. That one was 1.6 to 1.8 times too high for five of nine films with much La or Zr, and only 0.4 to 0.6 of the four highest measured constants, those of Nb₂O₅, SrTa₂O₆, LaLuO₃ and a bismuth borate.", "electronic_dielectric_constant": 4.07, "static_dielectric_constant": 13.8, "mean_born_charges_e": {"Ga": 2.97, "In": 3.23, "O": -2.07, "Sn": 3.89, "Zn": 2.21}}, "run_times": ["r²SCAN+rVV10 relaxation, perturbation theory with a field and Allen–Feldman sums in our DFT code (99 atoms): 603 s on 16 vCPUs (AMD EPYC)."]}